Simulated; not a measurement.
{"film": "Rh", "face": "Rh(100)", "precursor": "RhCp(CO)2", "co_reactants": ["O2"], "abbreviations": {"CpH": "cyclopentadiene, C5H6", "Cp": "cyclopentadienyl, C5H5"}, "about": "A calculated cycle of thermal atomic layer deposition (ALD), in growth on one face of the film itself, so it says nothing of nucleation on another material. Its values are calculated, and use a measurement only where they say so. The precursor and the process may never have been tried, and volatility wasn't calculated. * marks an adsorbed species, (g) a gas and (s) a solid. Formulas show which atoms are joined, and no multiple bonds.", "caveat": "In rev-vdW-DF2's tests of this slab with Cl, CO and an adatom, a finer k-mesh than the energies' moved an energy of adsorption by up to 0.01 eV (0.6%), a wider cell (where the site was the same) by 0.007 eV (0.4%), and more held layers by 0.02 eV (1.1%), where the percentages are of those energies' mean size.", "series": ["Thermal ALD on Rh(100) with O2, in which the metal's precursor changes", "Thermal ALD on Rh(100) from RhCp(CO)2, in which the co-reactant changes", "Thermal ALD from RhCp(CO)2 and O2, in which the film or its face changes"], "conditions": "RhCp(CO)2 at 10 Pa for 2 s, then O2 at 100 Pa for 10 s, each followed by 5 s in vacuum.", "method": {"slab": "The slab was cut from the crystal at rev-vdW-DF2's lattice (a = 3.811 Å), and is 7.6 Å thick, with its lowest 60% of atoms held. In rev-vdW-DF2 its surface energy is 14% above that of the lowest face that was tried, (111).", "dft": "Plane-wave PAW DFT in our DFT code. Each adsorbed fragment and each step was calculated alone on a slab about 11 to 14 Å wide. Learned potentials proposed poses and paths, and rev-vdW-DF2 gave the structures and the adsorbates' harmonic vibrations. r²SCAN+rVV10, optB88-vdW and RPBE are single points on those. optB88-vdW is close kin to rev-vdW-DF2, so their agreement shows little. RPBE has no dispersion, and can leave a molecule unbound on those structures, which acts as a false barrier to its landing, so its kinetics means little for bulky precursors.", "network": "The steps were listed by rule: the loss of each ligand, the scissions of small fragments, chosen transfers of H and of ligands, and the ways to volatile products. A step outside that list may be faster. A metal complex or silane that any of our cycles doses is taken only in the pose in which it lands, even where a step makes it on the face. Some have a form that is lower by 0.2 to about 2 eV, so such a step can be far too slow. A larger ligand breaks down only by the one or two routes that a rough search with the learned potential PET-MAD found easiest, and takes H in one order. That choice matters: for one Ru precursor, adding other cycles' carbon fragments cut the growth 7 to 600 times, and the precursor's own deposition thousands of times.", "rates": "Harmonic transition-state theory, on the adsorbates' own modes less a saddle's lowest, with those under 50 cm⁻¹ raised to that, and ideal gases with their full entropy. There's no tunnelling, and equivalent paths count once. Diffusion and a molecule's landing in its adsorbed state are assumed to have no barrier. An atom joins or leaves a solid, with no barrier, as a bare adatom. On a flat face a lone one usually lies well above the solid, so the last ligand may leave more easily at a real step or island. A metal atom can also do so with one of the face's O, as at a kink, and in a further run with one halogen. Either can give etching, which may or may not be real. Where DFT's layers of a compound film's own elements, or of Al or Zn, gather into islands, atoms also pass straight between those and the solids, which can speed etching as well as growth, though a step's values are a lone adatom's. Other atoms first have to leave theirs.", "simulation": "Our own mean-field rate equations, with 15 sites a nm² and nothing fitted to measurements, ran from the clean face for up to 100 cycles. Residues can go on building up for thousands, so even a growth that isn't marked as still changing may later fall, or stop. By-products never return, one with a metal, Si or B but no C or H leaves no faster than its vapour pressure in that functional allows (where it isn't also a reactant, and the calculated solids and 100 Pa of O2 can make it up; RPBE's is often many powers of ten above the others', and can give false etching), and the face keeps its structure. In a cycle, residues stay on top and block the face, and a solid that their chemical potentials favour is only noted. The precursor was also run by itself, on the steps that all its cycles on this face share, and once more with its metal's carbides, nitrides, oxides and phosphides free to grow and one atomic layer of the film within reach. Any carbon of its own can also become graphite, with no barrier, in a third such run, and in no other. In those three its own O, and its N except on a nitride, are crowded as its other fragments are. No other solid has a surface of its own, so the model can miss the growth of an oxide that ends a real window. The cycles ended sooner only where they repeated exactly, or were very slow to integrate. Any others are marked as still changing if their deposit varied by over 5% plus 0.005 atoms a nm² in the last 30, unless they swing. A swing's mean can depend on the time steps. Bare foreign adatoms that are under 1e-20 a site name no solid, unless the face also holds islands of them, or bare carbon chains.", "crowding": "A fragment's binding weakens as in DFT's layers of it, or of one with the same two or more atoms other than H, and steeply beyond the densest, which a small cell can make too sharp for a large ligand. Any other, and NH3, is raised by the layer's spreading pressure times its van der Waals footprint, and if it's volatile by at most its binding. Any attraction in DFT's layers is left out, unless single atoms gather into islands. A gas with a calculated vapour pressure counts as volatile above 1e-4 Pa, a sharp switch that can itself start or stop the growth. Only this cycle's own layers lend their curves, so another cycle on this face may crowd the same fragment differently. A molecule that may lie on top of the layer takes almost no room, so one that evaporates slowly can pile up past a layer. A metal complex's saddle is raised as its reactants are, and any other by the mean of its two sides. There are no hydrogen bonds between unlike species, so NH3 and H2O are hindered too much. In 5678 of our rev-vdW-DF2 calculations of a fragment or a saddle in a layer of another, made after this rule was chosen, the mean rise was 0.52 eV, and 0.80 eV by this rule, whose mean error was 0.50 eV (77% of the rises' mean size). 40% of those layers were of O, CO, Cl or F, and 75% on pure metals. A full layer can jam, since a step's products need their whole size in it, which can give a false lack of growth. Growth can be very sensitive to those sizes: making one residue 7% smaller cut one cycle's a hundredfold, and giving fragments that differ only in H their own sizes, in place of one, moved some onsets by over 200 K, in several functionals alike. The model also assumes that H crowds only H, that bare metal atoms crowd only each other, that a co-reactant's own O, N, halogen, Si, B, Al or Zn species crowd only each other (but for O beside a halide or oxide precursor), and that all the rest crowd each other. In DFT's layers those groups do crowd each other. The assumption stands in for a real layer's defects and for reactions on top of it, so the groups' amounts can add up to more than a real face holds. One further run has a single group. Where a layer was calculated in two cells, and its lone fragment binds more strongly in the wider one than in the narrower, that gain is left out, as is any smaller repulsion."}, "checks_against_measurements": ["This model missed our pass mark against published processes (70% of each outcome right, and temperatures within 50 K, better than guessing their median and 75% in order). So did an earlier version, whose cases guided its changes. It ran at its own doses, on flat faces, and is fitted to no case, but wasn't built blind to any. Growth counted, self-limited or not, at any temperature that the paper tried, unless one foreign solid stayed favoured. The figures are rev-vdW-DF2's. Its new cases are too few for a pass. Of 6 processes that grew the metal, it grew it in 3, but all of those are just old cases with one more dose. In 6 that grew an oxide or a nitride, it grew no metal, but nothing else either. For 7 precursors, its temperatures of decomposition were a mean 219 K from the published ones (42% of the absolute temperature; +162 K with its sign), or 120 K (23%; +40 K) if their carbon can become graphite, against 85 K for guessing their median. Many of the published ones are only upper bounds, and one is disputed. On the old cases, which are no test of the changes, it grew the metal in 19 of the 24 that did (RPBE in 4, and rev-vdW-DF2 in 2 if every adsorbate crowds every other), and wrongly in 3 of the 11 that didn't. It was off by 78 K (16%; +58 K) in 18 lowest reported temperatures of growth, against 47 K for guessing, and by 267 K (50%; +255 K) in 8 of decomposition, or 126 K (24%; +37 K) with graphite, against 86 K. Temperatures outside 50 to 650 °C count as those ends, and without graphite 9 of the 15 precursors didn't decompose below 650 °C. Most of the processes that grew the metal burn the ligands of Ru, Rh or Ir, and none confirms the model's growth from a chloride, or of a silicide or an aluminide.", "The model also missed our pass mark on published processes for Co, Cu, Ni, Pt, W and four nitrides, with no silicide or aluminide among them. They were listed beforehand, but the model was then changed after runs on closely related cycles, and a few weren't calculated. In rev-vdW-DF2 it grew the metal in 13 of 15 that did (7 if every adsorbate crowds every other, and 4 in RPBE), though two of those were only a Cu precursor's own decomposition. The count stayed at 13 until more of nitrogen's steps were added, which made it 14, but that came after these results had been seen, so the gain is no test. It grew the metal in just 2 of 12 more that had been set aside as poorer tests. It grew a conducting nitride in 2 of 10 that did, and only from 450 °C. Of 28 that gave an oxide, another nitride or nothing, it wrongly grew the conductor in 11 (4 with that crowding), and nothing in 14. With O₂ or O₃ as the only co-reactant, all 12 processes of Co, Cu, Ni and W really gave oxides, but it gave the metal in 7. It was off by a mean 122 K (23% of the absolute temperature; +89 K with its sign) in 11 lowest reported temperatures of growth, most of all on the nitrides, against 79 K for guessing their median. In 11 temperatures of decomposition, many only bounds and none on Cu or Ni, it was off by 264 K (51%; +264 K), or 135 K (26%; +84 K) with graphite, against 66 K. Those figures count as 650 °C the 2 that didn't grow below that, and the 7 that didn't decompose (1 with graphite).", "Against the tabulated enthalpies of 26 whole reactions of 12 precursors (halides, carbonyls and RuO₄), for each molecule of precursor, the mean absolute error was 1.57 eV (47% of the mean size) in rev-vdW-DF2, 1.59 (47%) in r²SCAN+rVV10, 1.94 (57%) in optB88-vdW and 1.76 (52%) in RPBE. Every one was too far uphill in every method, so the methods' spread doesn't show this error. VASP repeated three of them in all but RPBE, and was a further 0.05 to 0.36 eV uphill (2% to 13% of the error). In rev-vdW-DF2, 93 differences between them of over 0.3 eV (5.1 on average) were 15% off, and 95% had the right sign. So rev-vdW-DF2 missed our pass mark (0.5 eV and 15%). For 3 that burn two precursors' ligands, the mean absolute error was 5.53 eV (8.9% of the mean size) in rev-vdW-DF2, 4.46 (7.1%) in r²SCAN+rVV10, 5.67 (9.1%) in optB88-vdW and 4.88 (7.8%) in RPBE. So rev-vdW-DF2 missed our pass mark (the same).", "Against 15 barriers of small molecules on Ru, Rh, Ir and NiAl, derived from measurements (three are those of functionals that match molecular beams, one of them RPBE), the mean absolute error was 0.41 eV (46% of the mean size) in rev-vdW-DF2, 0.50 (55%) in r²SCAN+rVV10, 0.35 (39%) in optB88-vdW and 0.16 (18%) in RPBE. On average rev-vdW-DF2 put the 7 from the gas 0.56 eV (77%) too low, the 5 splittings on the surface 0.29 eV (31%) too low and the 3 recombinations 0.28 eV (22%) too high. In rev-vdW-DF2, 29 differences between them of over 0.2 eV (0.87 on average) were 58% off, and 86% had the right sign. So rev-vdW-DF2 missed our pass mark (0.2 eV and 25%, with differences under 50% off and 85% right in sign). RPBE met it. Trends between faces are barely tested. No measured case had a halogen, a precursor or a large ligand, or was on Mo or a silicide.", "Against 9 binding energies of H, O and small molecules on Ru, Rh and Ir, derived from measurements, the mean absolute error was 0.33 eV (29% of the mean size) in rev-vdW-DF2, 0.49 (43%) in r²SCAN+rVV10, 0.33 (29%) in optB88-vdW and 0.29 (25%) in RPBE. In rev-vdW-DF2, all of them were too strong. RPBE's error is mostly that of NH₃ and two alkanes, which it binds too weakly or not at all. In rev-vdW-DF2, 7 differences between them of over 0.2 eV (0.61 on average) were 25% off, and 100% had the right sign. So rev-vdW-DF2 missed our pass mark (0.2 eV and 25%, with differences under 50% off and 85% right in sign). Trends between faces are barely tested. No measured case had a halogen, a precursor or a large ligand, or was on Mo or a compound."], "this_network": {"fragments": 98, "steps": {"with a saddle": 167, "with no saddle on their lowest proposed path": 1, "with an estimated top": 3}, "layers": 12}, "how_steps_are_given": "All are for the bare face, and count from reactants that lie apart, so crowding changes them. A rate is the constant times each reactant's coverage, and a landing's is for one site at its dose's pressure. The bonds and the prefactor are rev-vdW-DF2's, and the prefactor goes with the electronic barrier at 300 °C. The lists of fastest steps rank only scissions, chosen transfers and desorption, and not additions or most other reverse steps, which may be faster.", "cycle": {"simulation": "rev-vdW-DF2's at 300 °C", "outcome": "self-limited growth", "its last cycle's balance for each Rh atom, to two figures, without traces but with side reactions, which an endless supply of gas can make huge": "RhCp(CO)2(g) + 5.5 O2(g) → Rh(s) + 0.2 CpH(g) + 5.6 CO2(g) + 0.46 CO(g) + 0.59 H2(g) + 1.3 H2O(g)", "route": "One closed route along that cycle's net flows, for one unit of Rh. Others run beside it, so its net reaction needn't be the balance.", "net": {"reaction": "RhCp(CO)2(g) + 29/4 O2(g) → Rh(s) + 7 CO2(g) + 5/2 H2O(g)", "electronic energy, and free energy at 200, 300 and 400 °C with each gas at 1 bar, in eV": {"rev-vdW-DF2": [-31.44, -31.64, -31.73, -31.83], "r²SCAN+rVV10": [-31.19, -31.39, -31.48, -31.58], "optB88-vdW": [-31.45, -31.65, -31.75, -31.84], "RPBE": [-30.69, -30.89, -30.98, -31.08]}, "agreement": "The functionals agree on the sign at 300 °C, where they differ by up to 0.77 eV, or 2% of its mean size.", "by_other_methods": {"about": "Enthalpy at 298 K, partly from measurement. The gases and the solid's free atoms are in each method, in Gaussians, with rev-vdW-DF2's vibrations. The atoms condense by their elements' measured enthalpies of sublimation (CRC Handbook, 2000), and a compound forms from its elements in rev-vdW-DF2. It has no spin–orbit coupling, whose lowering of a heavy atom would put deposition further downhill. No rate or simulation uses it. Against the tabulated enthalpies of 12 reductions of gaseous halides and oxides by H₂, the mean absolute error was 0.46 eV (20% of the mean size) in ωB97M-V, 0.55 (23%) in ωB97M(2) and 0.35 (15%) in CCSD(T). So ωB97M-V missed our pass mark (0.5 eV and 15%). On the 26 reactions by which the slabs' methods were checked, the mean absolute error was 0.72 eV (21% of the mean size) in ωB97M-V, 0.85 (25%) in ωB97M(2) and 0.32 (9.4%) in CCSD(T). On the 3 that burn ligands, the mean absolute error was 1.68 eV (2.7% of the mean size) in ωB97M-V, 1.68 (2.7%) in ωB97M(2) and 0.32 (2.1%) in CCSD(T) (on the 1 that gave a value). No scored case had Rh or Ir.", "enthalpy_at_25_°C_eV": {"CCSD(T)": -32.94, "ωB97M-V": -32.91, "ωB97M(2)": -32.38}}}, "doses": [{"dose": "RhCp(CO)2", "sum": "RhCp(CO)2(g) + 7/2 O* → Rh(s) + CHCCHC* + 2 CO2(g) + 3/2 H2O(g) + C*", "steps": [{"step": "RhCp(CO)2(g) → RhCp(CO)2*", "rev-vdW-DF2": [-4.12, 0.0, 3.7, 3.7, 3.7], "r²SCAN+rVV10": [-4.75, 0.0, 3.7, 3.7, 3.7], "optB88-vdW": [-3.96, 0.0, 3.7, 3.7, 3.7], "RPBE": [-1.67, 0.0, 3.7, 3.7, 3.7]}, {"step": "RhCp(CO)2* → RhCp(CO)* + CO*", "rev-vdW-DF2": [-0.39, 0.14, 11.5, 11.7, 11.9], "r²SCAN+rVV10": [-0.48, 0.13, 11.5, 11.8, 11.9], "optB88-vdW": [-0.39, 0.14, 11.4, 11.7, 11.9], "RPBE": [-0.35, 0.15, 11.4, 11.7, 11.9], "bonds_at_the_saddle": "Rh–C 2.53 Å", "log10_prefactor": 13.0}, {"step": "RhCp(CO)* → Rh(Cp)* + CO*", "rev-vdW-DF2": [0.03, 0.08, 11.9, 12.1, 12.2], "r²SCAN+rVV10": [0.18, 0.18, 11.4, 11.7, 11.9], "optB88-vdW": [-0.09, 0.05, 12.2, 12.3, 12.4], "RPBE": [-0.85, 0.0, 12.7, 12.7, 12.8], "bonds_at_the_saddle": "Rh–O 2.84 Å", "log10_prefactor": 12.8}, {"step": "Rh(Cp)* → Rh* + (Cp)*", "rev-vdW-DF2": [-0.43, 0.63, 5.9, 6.9, 7.6], "r²SCAN+rVV10": [-0.52, 0.53, 6.9, 7.7, 8.3], "optB88-vdW": [-0.39, 0.69, 5.3, 6.4, 7.2], "RPBE": [0.15, 1.29, -1.1, 1.1, 2.7], "bonds_at_the_saddle": "Rh–C 3.10 Å", "log10_prefactor": 12.4}, {"step": "(Cp)* → CHCHCHCHCH*", "rev-vdW-DF2": [0.54, 1.02, 2.1, 3.9, 5.2], "r²SCAN+rVV10": [0.43, 1.01, 2.1, 3.9, 5.2], "optB88-vdW": [0.61, 1.06, 1.7, 3.6, 4.9], "RPBE": [0.67, 1.07, 1.6, 3.5, 4.8], "bonds_at_the_saddle": "C–C 2.03 Å", "log10_prefactor": 12.8}, {"step": "CHCHCHCHCH* → CHCHCCHCH* + H*", "rev-vdW-DF2": [-0.42, 0.14, 12.4, 12.6, 12.7], "r²SCAN+rVV10": [-0.47, 0.14, 12.5, 12.6, 12.7], "optB88-vdW": [-0.42, 0.17, 12.1, 12.3, 12.5], "RPBE": [-0.39, 0.18, 12.0, 12.2, 12.4], "bonds_at_the_saddle": "C–H 1.53 Å", "log10_prefactor": 13.8}, {"step": "Rh* → Rh(s)", "reaction_energy_eV": {"rev-vdW-DF2": -0.83, "r²SCAN+rVV10": -0.84, "optB88-vdW": -0.76, "RPBE": -0.67}}, {"step": "CHCHCCHCH* + O* → CHCHCCHC* + OH*", "rev-vdW-DF2": [0.35, 0.76, 5.5, 6.7, 7.6], "r²SCAN+rVV10": [0.33, 0.85, 4.6, 6.0, 6.9], "optB88-vdW": [0.4, 0.81, 5.0, 6.3, 7.2], "RPBE": [0.26, 0.8, 5.0, 6.3, 7.2], "bonds_at_the_saddle": "C–H 1.38 Å, H–O 1.25 Å", "log10_prefactor": 13.4}, {"step": "CHCHCCHC* → CHCCHC* + CH*", "rev-vdW-DF2": [-0.61, 0.96, 4.0, 5.7, 6.8], "r²SCAN+rVV10": [-0.67, 1.0, 3.6, 5.3, 6.5], "optB88-vdW": [-0.46, 1.14, 2.1, 4.1, 5.5], "RPBE": [-0.57, 1.03, 3.3, 5.1, 6.3], "bonds_at_the_saddle": "C–C 1.71 Å", "log10_prefactor": 14.1}, {"step": "CH* → C* + H*", "rev-vdW-DF2": [-0.2, 0.64, 7.6, 8.6, 9.3], "r²SCAN+rVV10": [-0.31, 0.61, 8.0, 9.0, 9.6], "optB88-vdW": [-0.14, 0.74, 6.7, 7.8, 8.7], "RPBE": [-0.11, 0.73, 6.7, 7.9, 8.7], "bonds_at_the_saddle": "C–H 1.39 Å", "log10_prefactor": 14.3}, {"step": "CO* + O* → CO2*", "times": "2", "rev-vdW-DF2": [0.68, 0.94, 2.1, 3.9, 5.1], "r²SCAN+rVV10": [0.67, 1.07, 0.8, 2.8, 4.1], "optB88-vdW": [0.71, 0.95, 2.0, 3.8, 5.0], "RPBE": [0.76, 0.96, 2.0, 3.7, 5.0], "bonds_at_the_saddle": "O–C 1.75 Å", "log10_prefactor": 12.1}, {"step": "CO2* → CO2(g)", "times": "2", "rev-vdW-DF2": [0.43, 0.43, 11.8, 12.6, 13.1], "r²SCAN+rVV10": [0.75, 0.75, 8.4, 9.8, 10.7], "optB88-vdW": [0.4, 0.4, 12.2, 12.9, 13.1], "RPBE": [-0.47, 0.0, 13.0, 13.1, 13.1], "log10_prefactor": 16.4}, {"step": "2 OH* → H2O* + O*", "times": "3/2", "rev-vdW-DF2": [0.34, 0.34, 9.6, 10.1, 10.4], "r²SCAN+rVV10": [0.41, 0.41, 8.8, 9.4, 9.9], "optB88-vdW": [0.37, 0.37, 9.5, 10.0, 10.3], "RPBE": [0.29, 0.29, 9.6, 10.1, 10.4], "bonds_at_the_saddle": "O–H 1.03 Å, H–O 1.56 Å", "log10_prefactor": 13.1}, {"step": "H2O* → H2O(g)", "times": "3/2", "rev-vdW-DF2": [0.52, 0.52, 9.7, 10.5, 11.0], "r²SCAN+rVV10": [0.65, 0.65, 8.3, 9.3, 10.0], "optB88-vdW": [0.53, 0.53, 9.6, 10.4, 10.9], "RPBE": [0.12, 0.12, 13.0, 13.1, 13.1], "log10_prefactor": 15.0}, {"step": "H* + O* → OH*", "times": "2", "rev-vdW-DF2": [-0.03, 0.83, 4.2, 5.7, 6.7], "r²SCAN+rVV10": [0.03, 0.97, 2.7, 4.4, 5.6], "optB88-vdW": [-0.06, 0.85, 3.9, 5.5, 6.5], "RPBE": [-0.17, 0.78, 4.7, 6.1, 7.1], "bonds_at_the_saddle": "O–H 1.44 Å", "log10_prefactor": 13.0}]}, {"dose": "O2", "sum": "CHCCHC* + 29/4 O2(g) + C* → 5 CO2(g) + H2O(g) + 7/2 O*", "steps": [{"step": "CHCCHC* → CHCCH* + C*", "rev-vdW-DF2": [-0.34, 0.83, 4.8, 6.3, 7.3], "r²SCAN+rVV10": [-0.46, 0.79, 5.1, 6.6, 7.6], "optB88-vdW": [-0.3, 0.9, 4.0, 5.6, 6.8], "RPBE": [-0.29, 0.9, 4.0, 5.6, 6.8], "bonds_at_the_saddle": "C–C 1.89 Å", "log10_prefactor": 13.5}, {"step": "O2(g) → O2*", "times": "29/4", "rev-vdW-DF2": [-1.94, 0.0, 5.2, 5.1, 5.1], "r²SCAN+rVV10": [-1.91, 0.0, 5.2, 5.1, 5.1], "optB88-vdW": [-1.97, 0.0, 5.2, 5.1, 5.1], "RPBE": [-1.27, 0.0, 5.2, 5.1, 5.1]}, {"step": "O2* → 2 O*, with no saddle by assumption", "times": "29/4", "note": "Many starts of O2* fell apart as they relaxed on the learned potential PET-MAD, so the simulation lets it split and rejoin with no saddle, beside any path that has one. DFT didn't test that.", "reaction_energy_eV": {"rev-vdW-DF2": -2.43, "r²SCAN+rVV10": -2.73, "optB88-vdW": -2.43, "RPBE": -2.09}}, {"step": "CHCCH* + O* → CHCCHO*", "rev-vdW-DF2": [-0.19, 0.95, 2.0, 3.8, 5.0], "r²SCAN+rVV10": [-0.14, 1.1, 0.4, 2.4, 3.9], "optB88-vdW": [-0.2, 0.91, 2.4, 4.1, 5.3], "RPBE": [-0.22, 0.93, 2.2, 4.0, 5.2], "bonds_at_the_saddle": "C–O 2.08 Å", "log10_prefactor": 12.1}, {"step": "CHCCHO* → CHCCO* + H*", "rev-vdW-DF2": [-0.02, 0.86, 5.9, 7.3, 8.4], "r²SCAN+rVV10": [0.03, 1.01, 4.3, 6.1, 7.3], "optB88-vdW": [0.0, 0.86, 5.9, 7.3, 8.3], "RPBE": [-0.28, 0.56, 9.1, 9.9, 10.6], "bonds_at_the_saddle": "C–H 1.27 Å", "log10_prefactor": 14.9}, {"step": "CHCCO* → CHC* + CO*", "rev-vdW-DF2": [-0.96, 0.43, 9.2, 10.0, 10.5], "r²SCAN+rVV10": [-1.1, 0.4, 9.5, 10.2, 10.7], "optB88-vdW": [-0.93, 0.44, 9.0, 9.8, 10.4], "RPBE": [-0.92, 0.41, 9.4, 10.1, 10.6], "bonds_at_the_saddle": "C–C 1.77 Å", "log10_prefactor": 13.7}, {"step": "CHC* + O* → C2* + OH*", "rev-vdW-DF2": [0.81, 1.2, 0.8, 2.8, 4.2], "r²SCAN+rVV10": [0.76, 1.28, -0.1, 2.1, 3.6], "optB88-vdW": [0.76, 1.23, 0.5, 2.5, 4.0], "RPBE": [0.73, 1.21, 0.7, 2.7, 4.2], "bonds_at_the_saddle": "C–H 1.35 Å, H–O 1.28 Å", "log10_prefactor": 13.4}, {"step": "C2* + O* → CCO*", "rev-vdW-DF2": [-1.03, 1.5, -3.6, -0.9, 1.0], "r²SCAN+rVV10": [-0.8, 1.73, -6.1, -2.9, -0.7], "optB88-vdW": [-1.02, 1.52, -3.9, -1.1, 0.8], "RPBE": [-1.4, 1.43, -2.9, -0.3, 1.6], "bonds_at_the_saddle": "C–O 1.90 Å", "log10_prefactor": 12.3}, {"step": "CCO* → CO* + C*", "rev-vdW-DF2": [-1.09, 0.42, 8.6, 9.3, 9.8], "r²SCAN+rVV10": [-1.26, 0.38, 9.1, 9.7, 10.1], "optB88-vdW": [-1.02, 0.51, 7.6, 8.5, 9.1], "RPBE": [-0.99, 0.48, 8.0, 8.8, 9.4], "bonds_at_the_saddle": "C–C 1.69 Å", "log10_prefactor": 13.0}, {"step": "2 OH* → H2O* + O*", "values": "as above"}, {"step": "H2O* → H2O(g)", "values": "as above"}, {"step": "C* + O* → CO*", "times": "3", "rev-vdW-DF2": [-0.24, 1.76, -6.1, -2.8, -0.5], "r²SCAN+rVV10": [-0.05, 1.95, -8.1, -4.5, -2.0], "optB88-vdW": [-0.37, 1.76, -6.1, -2.8, -0.5], "RPBE": [-0.64, 1.67, -5.1, -2.0, 0.2], "bonds_at_the_saddle": "C–O 1.87 Å", "log10_prefactor": 12.6}, {"step": "CO* + O* → CO2*", "times": "5", "values": "as above"}, {"step": "CO2* → CO2(g)", "times": "5", "values": "as above"}, {"step": "H* + O* → OH*", "values": "as above"}]}]}, "competing_reactions": {"fastest_steps_of_each_reactant_and_ligand": {"RhCp(CO)2*": [{"step": "RhCp(CO)2* → RhCp(CO)* + CO*", "values": "as above"}, {"step": "RhCp(CO)2* → Rh(CO)2* + (Cp)*", "rev-vdW-DF2": [-0.82, 10.1, 10.6, 11.0], "r²SCAN+rVV10": [-0.84, 0.31, 9.7, 10.3, 10.8], "optB88-vdW": [-0.89, 0.16, 11.3, 11.6, 11.9], "RPBE": [-1.09, 0.03, 12.6, 12.7, 12.8], "bonds_at_the_saddle": "Rh–C 2.49 Å", "log10_prefactor": 13.0}, {"step": "RhCp(CO)2* → Rh(cyclo[CCHCHCHCH])(CO)2* + H*", "rev-vdW-DF2": [-0.58, 0.5, 9.0, 9.7, 10.3], "r²SCAN+rVV10": [-0.66, 0.47, 9.2, 9.9, 10.5], "optB88-vdW": [-0.58, 0.53, 8.6, 9.4, 10.0], "RPBE": [-0.64, 0.37, 10.3, 10.8, 11.2], "bonds_at_the_saddle": "C–H 1.54 Å", "log10_prefactor": 14.1}, {"step": "RhCp(CO)2* → RhCp(CO)2(g)", "rev-vdW-DF2": [4.12, 4.12, -25.5, -17.8, -12.4], "r²SCAN+rVV10": [4.75, 4.75, -32.2, -23.3, -17.1], "optB88-vdW": [3.96, 3.96, -23.8, -16.4, -11.2], "RPBE": [1.67, 1.67, 0.6, 3.8, 6.0], "log10_prefactor": 18.4}], "O2*": [{"step": "O2* → 2 O*", "rev-vdW-DF2": [-2.43, 0.05, 12.0, 12.1, 12.1], "r²SCAN+rVV10": [-2.73, 0.03, 12.1, 12.2, 12.2], "optB88-vdW": [-2.43, 0.04, 12.0, 12.1, 12.1], "RPBE": [-2.09, 0.08, 11.7, 11.8, 11.9], "bonds_at_the_saddle": "O–O 1.38 Å", "log10_prefactor": 12.5}, {"step": "O2* → O2(g)", "rev-vdW-DF2": [1.94, 1.94, -3.6, -0.2, 2.2], "r²SCAN+rVV10": [1.91, 1.91, -3.3, 0.1, 2.5], "optB88-vdW": [1.97, 1.97, -4.0, -0.4, 2.0], "RPBE": [1.27, 1.27, 3.4, 5.7, 7.2], "log10_prefactor": 16.9}], "(Cp)*": [{"step": "(Cp)* → CHCHCHCHCH*", "values": "as above"}, {"step": "(Cp)* → cyclo[CCHCHCHCH]* + H*", "rev-vdW-DF2": [0.83, 1.32, 0.3, 2.5, 4.1], "r²SCAN+rVV10": [0.79, 1.3, 0.5, 2.7, 4.2], "optB88-vdW": [0.85, 1.41, -0.7, 1.7, 3.4], "RPBE": [0.87, 1.39, -0.4, 1.9, 3.6], "bonds_at_the_saddle": "C–H 1.68 Å", "log10_prefactor": 14.1}, {"step": "(Cp)* + O* → cyclo[CCHCHCHCH]* + OH*", "rev-vdW-DF2": [0.8, 1.25, -0.3, 1.9, 3.4], "r²SCAN+rVV10": [0.82, 1.32, -1.0, 1.3, 2.9], "optB88-vdW": [0.79, 1.29, -0.7, 1.5, 3.1], "RPBE": [0.7, 1.26, -0.3, 1.8, 3.4], "bonds_at_the_saddle": "C–H 1.62 Å, H–O 1.08 Å", "log10_prefactor": 12.9}], "CO*": [{"step": "CO* → CO(g)", "rev-vdW-DF2": [2.12, 2.12, -6.1, -2.3, 0.3], "r²SCAN+rVV10": [2.33, 2.33, -8.4, -4.2, -1.3], "optB88-vdW": [2.06, 2.06, -5.5, -1.8, 0.7], "RPBE": [1.66, 1.66, -1.3, 1.7, 3.7], "log10_prefactor": 16.3}, {"step": "CO* → C* + O*", "rev-vdW-DF2": [0.24, 2.0, -8.6, -5.0, -2.5], "r²SCAN+rVV10": [0.05, 2.01, -8.7, -5.1, -2.5], "optB88-vdW": [0.37, 2.13, -10.0, -6.1, -3.4], "RPBE": [0.64, 2.31, -11.9, -7.7, -4.8], "bonds_at_the_saddle": "C–O 1.87 Å", "log10_prefactor": 12.6}]}, "the_precursor_alone": {"gases_given_off_less_taken_up_per_nm2": {"CO(g)": 6.7, "H2(g)": 5.1, "RhCp(CO)2(g)": -3.3, "CpH(g)": 0.16}, "left_on_each_nm2": {"C*": 5.0, "CCHCHC*": 1.4, "CHCCHC*": 1.3}, "one_of_its_routes": "RhCp(CO)2(g) → Rh(s) + CHCCHC* + 2 CO(g) + 3/2 H2(g) + C*", "steps": [{"step": "RhCp(CO)2(g) → RhCp(CO)2*", "values": "as above"}, {"step": "RhCp(CO)2* → RhCp(CO)* + CO*", "values": "as above"}, {"step": "RhCp(CO)* → Rh(Cp)* + CO*", "values": "as above"}, {"step": "Rh(Cp)* → Rh* + (Cp)*", "values": "as above"}, {"step": "(Cp)* → CHCHCHCHCH*", "values": "as above"}, {"step": "CHCHCHCHCH* → CHCHCCHCH* + H*", "values": "as above"}, {"step": "CHCHCCHCH* → CHCHCCHC* + H*", "rev-vdW-DF2": [0.38, 0.99, 3.9, 5.5, 6.7], "r²SCAN+rVV10": [0.3, 0.96, 4.2, 5.8, 6.9], "optB88-vdW": [0.46, 1.07, 3.0, 4.8, 6.1], "RPBE": [0.43, 1.03, 3.4, 5.2, 6.4], "bonds_at_the_saddle": "C–H 1.59 Å", "log10_prefactor": 14.2}, {"step": "CHCHCCHC* → CHCCHC* + CH*", "values": "as above"}, {"step": "CO* → CO(g)", "times": "2", "values": "as above"}, {"step": "CH* → C* + H*", "values": "as above"}, {"step": "2 H* → H2*, with no saddle by assumption", "times": "3/2", "note": "Many starts of H2* fell apart as they relaxed on the learned potential PET-MAD, so the simulation lets it split and rejoin with no saddle, beside any path that has one. DFT didn't test that.", "reaction_energy_eV": {"rev-vdW-DF2": 0.99, "r²SCAN+rVV10": 1.2, "optB88-vdW": 0.89, "RPBE": 0.8}}, {"step": "H2* → H2(g)", "times": "3/2", "rev-vdW-DF2": [0.05, 0.05, 11.3, 11.2, 11.2], "r²SCAN+rVV10": [0.08, 0.08, 11.0, 11.0, 11.0], "optB88-vdW": [0.07, 0.07, 11.1, 11.1, 11.1], "RPBE": [-0.05, 0.0, 12.4, 12.1, 11.9], "log10_prefactor": 11.7}, {"step": "Rh* → Rh(s)", "values": "as above"}]}, "by_thermodynamics": {"about": "Each reactant's most favourable overall reaction by itself or with the film, whatever its rate, among the calculated solids and this network's gases, by rev-vdW-DF2's free energy at 300 °C.", "RhCp(CO)2": {"reaction": "RhCp(CO)2(g) → Rh(s) + 19/4 C(s) + CO2(g) + 5/4 CH4(g)", "electronic energy, and free energy at 200, 300 and 400 °C with each gas at 1 bar, in eV": {"rev-vdW-DF2": [-3.49, -3.92, -4.01, -4.08], "r²SCAN+rVV10": [-3.61, -4.04, -4.12, -4.2], "optB88-vdW": [-3.52, -3.95, -4.04, -4.11], "RPBE": [-2.49, -2.91, -3.0, -3.07]}, "agreement": "The functionals agree on the sign at 300 °C, where they differ by up to 1.12 eV, or 30% of its mean size."}, "O2": {"reaction": "Rh(s) + O2(g) → RhO2(s)", "electronic energy, and free energy at 200, 300 and 400 °C with each gas at 1 bar, in eV": {"rev-vdW-DF2": [-2.83, -1.84, -1.65, -1.45], "r²SCAN+rVV10": [-3.03, -2.04, -1.85, -1.66], "optB88-vdW": [-3.05, -2.07, -1.87, -1.68], "RPBE": [-1.83, -0.85, -0.65, -0.46]}, "agreement": "The functionals agree on the sign at 300 °C, where they differ by up to 1.22 eV, or 81% of its mean size."}}, "decomposition_in_the_gas": {"method": "Single points in Gaussian bases in our DFT code, on PBE0-D3(BJ) structures, for the single steps that a search with the learned potential OrbMol-v2 found likeliest. Saddles have transition-state theory's rates, and bonds that break without one a ceiling, from rejoining at every collision. The rates are for 10 Pa of the vapour in 100 Pa of N2, and are forward ones alone, so less is lost where the products rejoin. Surfaces, chains and routes of several steps aren't counted, and can be far faster. Against 5 measured rates of silanes' and aluminium alkyls' eliminations at high pressure, the rates were off by a mean factor of 18.1 in ωB97M-V, 19.8 in PBE0-D3(BJ) and 86.0 in r²SCAN-D4. As free-energy barriers, in ωB97M-V, 8 differences between them of over 0.2 eV (0.68 on average) were 29% off, and 100% had the right sign. So ωB97M-V missed our pass mark (tenfold, with differences under 50% off and 85% right in sign). No transition metal's rate was checked, nor the slowing at low pressure. These rates aren't in the simulation.", "RhCp(CO)2": {"fastest_at_400_°C": "RhCp(CO)2 → RhCp(CO) + CO", "log10 of a ceiling on the calculated channels' forward rate per second at 200, 300 and 400 °C": {"ωB97M-V": [-5.1, -1.1, 1.8], "PBE0-D3(BJ)": [-8.3, -3.7, -0.5], "r²SCAN-D4": [-9.8, -5.0, -1.6], "ωB97M(2)": [-7.9, -3.4, -0.2], "CCSD(T)": [-7.0, -2.6, 0.5]}}, "O2": {"fastest_at_400_°C": "O2 → 2 O", "log10 of a ceiling on the calculated channels' forward rate per second at 200, 300 and 400 °C": {"ωB97M-V": [-48.3, -38.7, -32.0], "PBE0-D3(BJ)": [-49.1, -39.4, -32.5], "r²SCAN-D4": [-51.4, -41.2, -34.1], "ωB97M(2)": [-47.9, -38.4, -31.7], "CCSD(T)": [-45.8, -36.6, -30.2]}}}}, "simulated_growth": {"about": "Simulated every 25 °C. Growth is the metal's atoms a nm² in the last cycle, and counts from 0.15. It's unlimited, as in chemical vapour deposition, if it's over 30 or if a dose of the precursor by itself still deposits over a quarter as much after 200 to 1,900 s of it, on the shared steps, which lack any traps or routes that this cycle's add. That deposit may then still be changing, by tenfold or more. What one reactant deposits otherwise is named at about that share, and etching is a net loss of the metal. Such rates assume an endless supply of gas. Self-limited growth needn't be saturated, since the cycle may clear the residues that stop a reactant by itself. A window is where growth is self-limited, the metal's share of the deposit is within 9 at.% of the film's, the precursor doesn't go on depositing with its residues, and no foreign solid is named. One is named only if it's favoured at the end of every dose (in unlimited growth, of the precursor's), among the elements and the incomplete set of compounds, nearly all binary, that were calculated. The face also has to hold over one atom a nm² of each of its foreign elements, even if only in whole ligands, so a solid may be favoured within a window too. Of several, the one that gains most for each of its atoms is named, though another may be more stable. Where the cycles swing, and no solid passes that test in all of them, one that passes it in over half of them is named. All four functionals put every checked deposition from a halide, a carbonyl or RuO4 too far uphill, by about half of its enthalpy's mean size, so a lack of growth, or etching, may be false even where they agree.", "doubt": "As the precursor lands, a ligand already lets go of much of its hold on the metal, so its binding includes that, and its first barriers aren't those of the whole molecule. Whether a search finds such a form is partly chance, and can make similar precursors' binding differ by over 2 eV. The precursor's carbon has no sink in the model's main runs, so any that stays shuts the face, and limits the growth by assumption. A lack of deposition by the precursor alone, or a window's upper end, is therefore no sign that it's stable. In the other limit, if its carbon can also become graphite with no barrier, which may be too easy, the precursor alone first goes on depositing at 250 °C in rev-vdW-DF2. Only bare C atoms and chains become graphite, so any other fragments can jam the face, and delay that by over 100 K. RhO2 leaves as fast as its vapour pressure in the model allows at 350 to 425 °C in RPBE. That rate is an upper bound, and the pressure can be several powers of ten off, so any etching, onset or end of growth there is unsure. At 150 °C in r²SCAN+rVV10 the cycles don't settle, but swing, and their mean is given. Such swings need the model's uniform layer, and may not be real. Near or below the simulated amounts of O*, DFT's layers rebuild the face or react, so their saturation is unsure, and a real face may go on reacting.", "rev-vdW-DF2": {"outcomes": {"50 to 150 °C": "no growth of Rh, with solid RhO2 favoured", "175 to 650 °C": "self-limited growth"}, "°C": [100, 150, 200, 250, 300, 350], "Rh in a cycle": [0, 0.14, 4.6, 4.4, 3.8, 3.5], "Rh from the precursor alone, with no sink for its carbon": [0, 0, 0, 0, 0, 0, 0], "Rh from the precursor alone, if its residues can form solids, and its carbon graphite, with no barrier": [0, 0.027, 0.024, 2.4, 43, 60, 72], "earlier_cycles_that_did_grow_where_the_last_doesn't,_if_ten_or_more": {"125 °C": 13, "150 °C": 20}, "C left in broken ligands by its first dose": [7.2, 17, 17, 17, 17, 16, 16], "at_150_°C_where_the_cycles_give_no_growth": {"left_on_each_nm2": {"CCHCHC*": 4.4, "CHCCCH*": 0.065, "C*": 0.06}, "most_limiting_step": "CCHCHC* → CHCHC* + C*, in the dose and purge of O2. Its barrier on the bare face is 1.32 eV. Made ten times faster both ways, it raises the growth a few cycles later from 0.14 to 3.3, the most of 49 tried that pile up no residue. Over the last 20 of 200 more cycles the mean growth is 3.6 with that haste, and 0.14 without."}}, "r²SCAN+rVV10": {"outcomes": {"50 to 125 °C": "no growth of Rh, with solid RhO2 favoured", "150 °C": "no growth of Rh, with solid Rh2O3 favoured", "175 to 650 °C": "self-limited growth"}, "°C": [100, 150, 200, 250, 300, 350], "Rh in a cycle": [0, 0.14, 4.8, 4.1, 3.7, 3.6, 3.5], "Rh from the precursor alone, with no sink for its carbon": [0.026, 0, 0, 0, 0, 0, 0], "Rh from the precursor alone, if its residues can form solids, and its carbon graphite, with no barrier": [0.015, 0.014, 0.025, 0.023, 14, 34, 40], "where_the_layer_swings_from_cycle_to_cycle_so_that_the_last_ones'_mean_is_given": "150 °C", "C left in broken ligands by its first dose": [7.2, 11, 16, 17, 17, 16, 16], "at_150_°C_where_the_cycles_give_no_growth": {"left_on_each_nm2": {"O*": 11, "CCHCHC*": 4.3, "C*": 0.12, "CHCCCH*": 0.094}}}, "optB88-vdW": {"outcomes": {"50 to 150 °C": "no growth of Rh, with solid RhO2 favoured", "175 to 650 °C": "self-limited growth"}, "°C": [100, 150, 200, 250, 300, 350], "Rh in a cycle": [0, 0, 5.0, 4.5, 3.9, 3.7], "Rh from the precursor alone, with no sink for its carbon": [0, 0, 0, 0, 0, 0, 0], "Rh from the precursor alone, if its residues can form solids, and its carbon graphite, with no barrier": [0, 0.03, 0.14, 4.9, 40, 83, 120], "earlier_cycles_that_did_grow_where_the_last_doesn't,_if_ten_or_more": {"125 °C": 12, "150 °C": 17}, "C left in broken ligands by its first dose": [5.3, 17, 17, 17, 17, 17, 16], "at_150_°C_where_the_cycles_give_no_growth": {"most_limiting_step": "None was found within a few cycles, but making CHCCCH* → 2 CHC* ten times faster both ways helps later. Over the last 20 of 200 more cycles the mean growth is 2.9e-05 with that haste, and 8.9e-06 without. No other step was followed so long."}}, "RPBE": {"outcomes": {"50 °C": "no growth of Rh, with solid C favoured", "75 to 100 °C": "no growth of Rh, with solid RhO2 favoured", "125 to 150 °C": "no growth of Rh", "175 to 375 °C": "self-limited growth", "400 °C": "no growth of Rh", "425 to 650 °C": "etching"}, "°C": [100, 150, 200, 250, 300, 350], "Rh in a cycle": [0, 0, 3.2, 3.1, 2.8, 2.6, -0.04], "Rh from the precursor alone, with no sink for its carbon": [0, 0.0064, 0, 0, 0, 0, 0], "Rh from the precursor alone, if its residues can form solids, and its carbon graphite, with no barrier": [0.011, 0.028, 0.019, 3.8, 49, 130, 900], "earlier_cycles_that_did_grow_where_the_last_doesn't,_if_ten_or_more": {"125 °C": 13, "150 °C": 22}, "C left in broken ligands by its first dose": [5.2, 11, 13, 13, 12, 12, 9.6], "at_150_°C_where_the_cycles_give_no_growth": {"left_on_each_nm2": {"O*": 8.8, "CCHCHC*": 4.5, "CHCCCH*": 0.15}, "most_limiting_step": "CHCCCH* → 2 CHC*, in the dose and purge of O2. Its barrier on the bare face is 1.25 eV. Made ten times faster both ways, it raises the growth a few cycles later from 6.6e-05 to 0.00021, the most of 17 tried that pile up no residue. Over the last 20 of 200 more cycles the mean growth is 0.00031 with that haste, and 6.1e-05 without."}}, "rev-vdW-DF2, if every adsorbate crowds every other": {"50 to 200 °C": "no growth of Rh, with solid C favoured", "225 °C": "self-limited growth, with solid C favoured", "250 °C": "no growth of Rh, with solid C favoured", "275 to 325 °C": "self-limited growth, with solid C favoured", "350 to 650 °C": "self-limited growth"}}, "one_simulated_cycle": {"about": "Cycle 3 of rev-vdW-DF2's simulation at 300 °C, on each nm². Only the largest amounts are given.", "doses": [{"dose": "RhCp(CO)2", "gases_given_off_less_taken_up": {"CO2(g)": 7.0, "RhCp(CO)2(g)": -4.2, "H2(g)": 2.5, "H2O(g)": 2.2, "CO(g)": 1.9, "CpH(g)": 0.83}, "left_after_its_purge": {"C*": 2.9, "CHCCHC*": 2.4, "CCHCHC*": 0.8, "CCHCHCHC*": 0.12}}, {"dose": "O2", "gases_given_off_less_taken_up": {"O2(g)": -23, "CO2(g)": 16, "H2O(g)": 3.4}, "left_after_its_purge": {"O*": 9.8}}]}, "simulated_window_up_to_400_°C": {"rev-vdW-DF2": "175 to 400 °C", "r²SCAN+rVV10": "175 to 400 °C", "RPBE": "175 to 375 °C", "rev-vdW-DF2, if every adsorbate crowds every other": "350 to 400 °C", "what the precursor's own deposition leaves of each window if its carbon can also become graphite with no barrier": {"rev-vdW-DF2": "175 to 225 °C", "r²SCAN+rVV10": "175 to 250 °C", "RPBE": "175 to 225 °C"}, "caveat": "Within rev-vdW-DF2's window, a long dose of the precursor by itself favours solid C. It might go on decomposing on that solid, which the model can't show, so a real window may end far lower.", "solids_within_a_cycle": "At 300 °C rev-vdW-DF2 favours solid C after RhCp(CO)2, by 0.84 eV an atom; and RhO2 after O2, by 0.44 eV an atom. The model keeps such atoms on top, for another dose to remove, so a real film may be less pure, or that solid."}}